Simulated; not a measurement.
{"formula": "InPF6", "space_group": "R-3m", "property": "dielectric response", "method": {"name": "r²SCAN perturbation theory, at 0 K", "program": "dft", "known_error": "In our tests against measurements, in r²SCAN, electronic permittivities of main-group and closed-shell compounds were typically 4% too high (65 crystals)."}, "notes": ["The indices and the reflectance, at normal incidence, hold well below the gap and above the vibrations, and the polarisability is by Clausius and Mossotti's relation. A single permittivity is a mean over directions, and the single index and the reflectance follow from the mean electronic permittivity. The principal indices are listed lowest first, and the birefringence is their spread.", "Tensors have x along a and y in the plane of a and b, and a Born tensor is that of the atom at its site's listed position, with a row for each direction of the field.", "The listed frequencies are harmonic, at Γ and transverse, with each degenerate set given once. Stability away from Γ wasn't calculated.", "The remaining notes are on the crystal's structure and ground state.", "The gap of a halide in r²SCAN is typically 25 to 35% too narrow, by our tests."], "caution": "Some of these results are doubtful; see the notes after them.", "values": {"static_permittivity": null, "electronic_permittivity": 2.32, "ionic_permittivity": null, "refractive_index": 1.52, "principal_refractive_indices": [1.521, 1.521, 1.528], "birefringence": 0.007, "reflectance_below_the_gap": 0.043, "electronic_polarisability_Å3_per_formula_unit": 8.76, "static_permittivity_tensor": null, "electronic_permittivity_tensor": [[2.31, 0, 0], [0, 2.31, 0], [0, 0, 2.34]], "born_charges_e": [{"site": "In", "mean": 1.77, "tensor": [[1.89, 0, 0], [0, 1.89, 0], [0, 0, 1.53]]}, {"site": "P", "mean": 4.05, "tensor": [[3.86, 0, 0], [0, 3.86, 0], [0, 0, 4.44]]}, {"site": "F", "mean": -0.97, "tensor": [[-0.98, 0.04, 0.3], [0.04, -0.94, -0.18], [0.31, -0.18, -1.0]]}], "infrared_active_frequencies_cm-1": [33, 45, 299, 540, 542, 792, 804], "permittivity_that_each_adds": null, "other_optical_frequencies_cm-1": [34, 45, 307, 461, 464, 555, 723], "highest_polar_longitudinal_frequency_cm-1": 898}, "structure": {"cell": {"a": 5.368, "c": 14.434}, "sites": [["In", "3a", 0, 0, 0], ["P", "3b", 0, 0, 0.5], ["F", "18h", 0.1422, 0.8578, 0.4353]], "relaxed_in": "r²SCAN", "starting_structure": "a calculated one, made by putting other elements into a structure from the Materials Project or the Crystallography Open Database and relaxing it with the learned potential PET-OMat"}, "ground_state": {"method": "r²SCAN", "program": "dft", "energy_above_hull_meV_per_atom": 34, "magnetic_order": "none"}, "notes_on_the_results": {"notes": ["The static permittivity is too unsure to count as a result. It rests on a polar vibration so soft, at 33 cm⁻¹, that a small error in the forces would change it by more than a fifth. As calculated, the static permittivity would be 26.0 in the plane of a and b and 13.4 along c, with a mean of 21.8. The polar vibrations' mean frequency, weighted by what each adds and taken over inverse squares, is only roughly 35 cm⁻¹.", "The lowest optical vibration's kinetic energy is 56% In and 35% F, and the highest one's 60% P and 40% F.", "The structure's symmetry forbids piezoelectricity."]}, "run_times": {"this_property": ["r²SCAN DFPT Γ-point phonons, permittivity and Born charges with their ground state (8 atoms, 108 k-points, further k-points of its own for the field's response): 27 s on 4 vCPUs (Intel Xeon Platinum 8488C)."]}}